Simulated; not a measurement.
{"formula": "Ag2TeS", "space_group": "P1", "property": "electric field gradients and quadrupole couplings", "method": {"name": "r²SCAN", "program": "dft", "known_error": "In our tests on 74 crystals, 83 quadrupole couplings of various elements lay typically 10% from the measured ones, and within 25% four times in five, though small ones can be far off."}, "notes": ["The gradients are for atoms at rest. Vzz is the tensor's principal value of largest size. A coupling is the size of eQVzz/h, for the isotope's tabulated quadrupole moment Q (Stone, IAEA, INDC(NDS)-0833, 2021). A site's number counts its element's sites in the structure's order.", "Spin–orbit coupling is left out, which can move the gradients at and beside Te. In our tests it moved some heavy elements' by next to nothing, and Bi's in Bi₂Se₃ by over half.", "The remaining notes are on the crystal's structure and ground state.", "r²SCAN puts Cu's and Ag's filled d levels too high, so such a compound's gap is typically 0.6 to 1.1 eV too narrow, and can close."], "caution": "Some of these results are doubtful; see the notes after them.", "values": {"sites": {"Ag1": {"Vzz_1e21_V_per_m2": -11.9, "asymmetry": 0.23}, "Ag2": {"Vzz_1e21_V_per_m2": 9.82, "asymmetry": 0.57}, "Ag3": {"Vzz_1e21_V_per_m2": -14.8, "asymmetry": 0.15}, "Ag4": {"Vzz_1e21_V_per_m2": 8.47, "asymmetry": 0.88}, "Te1": {"Vzz_1e21_V_per_m2": 67.7, "asymmetry": 0.11}, "Te2": {"Vzz_1e21_V_per_m2": 67.3, "asymmetry": 0.32}, "S1": {"Vzz_1e21_V_per_m2": 15.4, "asymmetry": 0.25, "Vzz_axis": "towards a neighbouring Te", "isotope": "33S", "quadrupole_coupling_size_MHz": 25.9, "highest_NQR_line_MHz": 13.1}, "S2": {"Vzz_1e21_V_per_m2": 13.7, "asymmetry": 0.38, "Vzz_axis": "towards a neighbouring Te", "isotope": "33S", "quadrupole_coupling_size_MHz": 23.0, "highest_NQR_line_MHz": 11.8}}}, "structure": {"cell": {"a": 5.381, "b": 6.21, "c": 6.091, "alpha": 77.52, "beta": 88.9, "gamma": 67.28}, "sites": [["Ag", "1a", 0, 0, 0], ["Ag", "1a", 0.0941, 0.7452, 0.4755], ["Ag", "1a", 0.4532, 0.1098, 0.8865], ["Ag", "1a", 0.8579, 0.2809, 0.4771], ["Te", "1a", 0.54, 0.8684, 0.3207], ["Te", "1a", 0.7618, 0.483, 0.9748], ["S", "1a", 0.1478, 0.601, 0.9027], ["S", "1a", 0.3722, 0.2404, 0.4827]], "relaxed_in": "r²SCAN", "starting_structure": "a calculated one from the Alexandria database"}, "ground_state": {"method": "r²SCAN", "program": "dft", "energy_above_hull_meV_per_atom": 71, "magnetic_order": "none"}, "notes_on_the_results": {"notes": ["By Löwdin's projections, S1's p orbital along the axis of Vzz holds 1.25 electrons, and the two across it 1.72 each on average; S2's p orbital along the axis of Vzz holds 1.31 electrons, and the two across it 1.71 each on average. These counts move charge from anions to cations, so they compare only between sites with like neighbours, and to about 0.03 electron. In our tests such counts followed large changes of a gradient, but not always those of about 10%.", "Where the asymmetry is near 1, Vzz's sign and axis say little.", "The remaining notes are on the crystal's structure and ground state.", "The crystal's relaxation moved far from the starting structure.", "Another structure of this formula, one from Alexandria in space group Cmc2_1, lies 12 meV per atom below the crystal."]}, "run_times": {"this_property": ["r²SCAN single point with electric field gradients (8 atoms, 216 k-points): 52 s on 4 vCPUs (Intel Xeon).", "r²SCAN single point (8 atoms, 216 k-points): 79 s on 4 vCPUs (Intel Xeon).", "Together these used 8.7 vCPU-minutes."]}}